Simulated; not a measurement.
{"formula": "N", "space_group": "Pa-3", "property": "effective masses", "method": {"name": "r²SCAN+rVV10 without spin–orbit coupling or phonons, as the bare bands' conductivity masses, averaged over each edge's carriers at 300 K", "program": "The DFT code and BoltzTraP2 26.3.1"}, "notes": ["The distance to the next band is the least at one k-point, among the states within 0.1 eV of the edge.", "The remaining notes are on the crystal's structure and ground state.", "In a crystal of molecules, the gap in r²SCAN+rVV10 was typically 35 to 45% narrower than by G₀W₀ in our tests."], "caution": "Some of these results are doubtful; see the notes after them.", "structure": {"cell": {"a": 5.477}, "sites": [["N", "8c", 0.0576, 0.0576, 0.0576]], "relaxed_in": "r²SCAN+rVV10", "starting_structure": "a calculated one from the Materials Project"}, "values": {"electron_mass_mₑ": 1.9, "electron_density_of_states_mass_mₑ": 3.7, "effective_density_of_conduction_states_at_300_K_per_cm3": 1.8e+20, "conduction_bottom_at": "Γ", "distance_to_the_next_conduction_band_eV": 0.0, "hole_mass_mₑ": 12, "hole_density_of_states_mass_mₑ": 32, "effective_density_of_valence_states_at_300_K_per_cm3": 4.4e+21, "valence_top_at": "X", "distance_to_the_next_valence_band_eV": 0.0}, "ground_state": {"method": "r²SCAN+rVV10", "program": "dft", "energy_above_hull_meV_per_atom": 0, "magnetic_order": "none"}, "notes_on_the_results": {"notes": ["Three bands meet at the conduction bottom.", "Two bands meet at the valence top."], "on_the_method": {"known_error": "We have no test on crystals of molecules or on bands as narrow as its holes', whose masses depend strongly on the functional, and whose real carriers often hop as small polarons."}}, "run_times": {"this_property": ["r²SCAN+rVV10 single point with band energies, 2 runs (8 atoms, 54 k-points): 2 s (bands at 1 k-point) and 3 s (bands at 35 k-points) on 4 vCPUs (AMD EPYC).", "r²SCAN+rVV10 single point with band energies, 4 runs (8 atoms, 54 k-points): from 2 s (bands at 193 k-points) to 5 s (bands at 320 k-points) on 16 vCPUs, summing to 14 s.", "BoltzTraP2, band interpolation and Boltzmann transport (8 atoms, 7 bands, 438 irreducible k-points): 9 s on 4 vCPUs (AMD EPYC).", "Together these used 4.7 vCPU-minutes."]}}